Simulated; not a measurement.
{"formula": "BaCa3F8", "space_group": "Pm-3m", "property": "large polarons", "method": {"name": "r²SCAN, by Fröhlich's model and Feynman's solution of it, from the band masses, the Born charges and the vibrations at Γ", "program": "dft", "known_error": "In our tests on six simple semiconductors and halides, the electrons' coupling lay within 20% of the value that follows from measurements in five (listed by Devreese, arXiv:cond-mat/0004497) and was half of it in CuCl (whose measured phonon we took from memory), and holes, edges of d or f bands and compounds of Pb, Bi or Po weren't tested."}, "notes": ["Masses are in electron masses, at the polar phonons' energy from each band edge, and α is the Fröhlich coupling. The model leaves out short-range forces, which can trap a carrier whatever its α.", "The remaining notes are on the crystal's structure and ground state.", "The gap of a halide in r²SCAN is typically 25 to 35% too narrow, by our tests."], "values": {"electron_frohlich_coupling": 4.09, "electron_polaron_binding_meV": 228, "electron_polaron_mass_m_e": 1.6, "hole_frohlich_coupling": 8.41, "hole_polaron_binding_meV": null, "hole_polaron_mass_m_e": null, "mean_longitudinal_polar_phonon_meV": 53}, "structure": {"cell": {"a": 5.643}, "sites": [["Ba", "1a", 0, 0, 0], ["Ca", "3c", 0, 0.5, 0.5], ["F", "8g", 0.2632, 0.2632, 0.2632]], "relaxed_in": "r²SCAN", "starting_structure": "a calculated one from the Alexandria database"}, "ground_state": {"method": "r²SCAN", "program": "dft", "energy_above_hull_meV_per_atom": 57, "magnetic_order": "none"}, "notes_on_the_results": {"notes": ["ε∞ is 2.23 and ε₀ is 8.29, and 1/ε∞ − 1/ε₀, as a mean over directions, is 0.328. The longitudinal polar modes that screen most lie at about 54 meV.", "Electrons, at Γ: the conductivity mass is 0.60, and α uses ⟨√m⟩² = 0.60. Summed over the polar modes, α is 4.09, and with a mean phonon of 53 meV the length √(ħ/2mω) is 11.0 Å. The polaron is bound by 228 meV, and its mass is 1.6.", "Holes, at M: the conductivity mass is 2.5, and α uses ⟨√m⟩² = 2.5. Summed over the polar modes, α is 8.41, and with a mean phonon of 53 meV the length √(ħ/2mω) is 5.3 Å. The polaron is bound by 547 meV, and its mass is 120. The polaron's binding and mass count as no value, since so strongly coupled a carrier may well trap itself and hop, which a large polaron's model doesn't describe."]}, "run_times": {"this_property": ["r²SCAN DFPT Γ-point phonons, permittivity and Born charges with their ground state (12 atoms, 54 k-points, further k-points of its own for the field's response): 43 s on 4 vCPUs (Intel Xeon).", "r²SCAN single point with band energies, 2 runs (12 atoms, 54 k-points, bands at 49 k-points): 18 s each on 4 vCPUs (Intel Xeon).", "Together these used 5.3 vCPU-minutes."]}}